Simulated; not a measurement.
{"formula": "SrPd3Cu2", "space_group": "P6/mmm", "property": "Bader charges", "method": {"name": "r²SCAN, with Bader's analysis of the density", "program": "our DFT code", "known_error": "In our tests on over 100 crystals, our DFT code's and VASP's mean charges of an element differed by 0.01 e in the median, and by about 0.3 e at most, in perchlorates, where our DFT code's match a calculation with all the electrons."}, "notes": ["A Bader charge is not an oxidation state: in a salt it's usually smaller, and in an alloy it also counts how the atoms share the space.", "Our own script averages the atoms' charges, and gives any maximum of the density on a bond between two like atoms of a non-metal or metalloid to those atoms.", "Electrons between the atoms, as in an electride, count as an atom's unless the density has a maximum there."], "structure": {"cell": {"a": 5.452, "c": 4.063}, "sites": [["Sr", "1a", 0, 0, 0], ["Pd", "3g", 0.5, 0, 0.5], ["Cu", "2c", "1/3", "2/3", 0]], "relaxed_in": "r²SCAN", "starting_structure": "a calculated one from the Open Quantum Materials Database"}, "values": {"mean_charges_e": {"Sr": 1.43, "Pd": -0.49, "Cu": 0.03}, "mean_basin_volumes_Å3": {"Sr": 18.0, "Pd": 19.7, "Cu": 13.7}}, "ground_state": {"method": "r²SCAN", "program": "our DFT code", "energy_above_hull_meV_per_atom": 2, "magnetic_order": "none"}, "run_times": {"this_property": ["Our DFT code, r²SCAN single point with Bader charges (6 atoms, 972 k-points): 15 s on 4 vCPUs (AMD EPYC)."]}}